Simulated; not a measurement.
{"formula": "CuAuBr2Cl2", "space_group": "C2/c", "property": "one free layer's structure and bands, and the energy to peel it off the crystal", "method": {"name": "r²SCAN+rVV10, with HSE06 for the gap that is marked so", "program": "dft", "known_error": "In our tests its exfoliation energies lay within the wide scatter of measurements for three crystals and 35% under the one measurement for a fourth, the gaps of 11 monolayers were on average a fifth narrower than tunnelling spectra give on a substrate (which itself narrows them), and the ionisation energies of three dichalcogenides were within 0.15 eV of the usual values on a substrate, so that with the narrow gaps their affinities came out 0.4 to 0.6 eV too large, while wide-gap BN's ionisation energy was 1.5 eV too small. Those tests were all without HSE06."}, "notes": ["X lies along the layer's a, and Y along its b.", "The layer's other figures leave out spin–orbit coupling.", "The shortest contact between the crystal's layers is Br–Cl.", "The layer was relaxed with about 14 Å of vacuum between its images, keeping its symmetry, and wasn't tested for distortions or unstable vibrations. Its cell is converged to about 0.3% by its stress, with any steps made between relaxations in fixed cells.", "The space group and the ground state are the bulk crystal's, as are the sizes of the errors in the later notes, though their warnings about the method hold for the layer too.", "The remaining notes are on the crystal's structure and ground state.", "r²SCAN binds monovalent Cu in halides too weakly against divalent Cu and the metal, by 0.3 to 0.5 eV for each Cu atom in our tests against measurement. So it makes the real CuCl, CuBr and CuI unstable, and halides with less Cu too stable.", "r²SCAN+rVV10 puts Cu's and Ag's filled d levels too high, so such a compound's gap is typically 1 to 2 eV too narrow, and can close."], "caution": "Some of these results are doubtful; see the notes after them.", "structure": {"free_layer": {"layer_group_in_its_standard_setting": "p2/b11", "cell": {"a": 4.235, "b": 12.539, "gamma": 90.0}, "columns": ["element", "x", "y", "height_Å"], "atoms": [["Cu", 0.0671, 0.25, 0.0], ["Cu", 0.9329, 0.75, 0.0], ["Au", 0.5, 0.0, 0.0], ["Au", 0.5, 0.5, 0.0], ["Br", 0.1689, 0.6176, -1.433], ["Br", 0.8311, 0.1176, -1.433], ["Br", 0.1689, 0.8824, 1.433], ["Br", 0.8311, 0.3824, 1.433], ["Cl", 0.3665, 0.3574, -1.384], ["Cl", 0.6335, 0.8574, -1.384], ["Cl", 0.3665, 0.1426, 1.384], ["Cl", 0.6335, 0.6426, 1.384]], "relaxed_in": "r²SCAN+rVV10"}, "bulk_crystal": {"cell": {"a": 12.274, "b": 4.198, "c": 12.541, "beta": 102.89}, "sites": [["Cu", "4e", 0, 0.4179, 0.25], ["Au", "4a", 0, 0, 0], ["Br", "8f", 0.1176, 0.3439, 0.9087], ["Cl", "8f", 0.118, 0.1194, 0.1687]], "relaxed_in": "r²SCAN+rVV10", "starting_structure": "a calculated one, made by putting other elements into a structure from the Materials Project or the Crystallography Open Database and relaxing it with the learned potential PET-OMat"}}, "values": {"exfoliation_energy_meV_per_Å2": 11.3, "exfoliation_energy_meV_per_atom": 50, "exfoliation_energy_from_a_better_stacking_meV_per_Å2": 15.6, "layer_band_gap_eV": 0.45, "layer_gap_is_direct": null, "layer_least_direct_gap_eV": 0.51, "layer_least_direct_gap_at": "Γ", "layer_band_gap_hse06_eV": 1.25, "layer_band_gap_with_spin_orbit_eV": 0.45, "layer_ionisation_energy_eV": 6.3, "layer_electron_affinity_eV": 5.85, "layer_magnetic_order": "none", "layer_thickness_between_outermost_nuclei_Å": 2.87, "layer_strain_when_freed_percent": {"least": 0.0, "greatest": 0.9}, "layer_spacing_in_the_crystal_Å": 5.98, "shortest_contact_between_layers_Å": 3.59}, "ground_state": {"method": "r²SCAN+rVV10", "program": "dft", "energy_above_hull_meV_per_atom": 68, "magnetic_order": "none"}, "notes_on_the_results": {"notes": ["By an estimate from runs of rigid layers, the crystal would gain 4.3 meV/Å² by sliding its layers to another stacking.", "The layer's gap comes out indirect, with its valence top at X and its conduction bottom at Γ, but by under 0.1 eV, too little for the method to settle.", "In HSE06, by the DFT code, at the same positions and without spin–orbit coupling, the layer's gap is 1.25 eV, direct or nearly so. The crystal's gap in HSE06 is 1.01 eV.", "In the DFT code's r²SCAN+rVV10, the layer's gap is 0.45 eV with spin–orbit coupling and 0.45 eV without.", "The remaining notes are on the crystal's structure and ground state.", "The crystal's relaxation moved far from the starting structure."]}, "run_times": {"this_property": ["r²SCAN+rVV10 single point, 58 runs (12 atoms, 168 k-points): 6 to 30 s each on 16 vCPUs, summing to 14 min.", "r²SCAN+rVV10 single point, 3 runs (12 atoms): from 38 s to 56 s (both of those: 24 k-points, cell with vacuum) on 4 vCPUs (Intel Xeon), summing to 2.2 min.", "r²SCAN+rVV10 relaxation in a fixed cell, 4 runs (12 atoms, 24 k-points, cell with vacuum): from 15 s (4 steps) to 24 s (5 steps) on 16 vCPUs (Intel Xeon), summing to 76 s.", "r²SCAN+rVV10 single point with band energies, 4 runs (12 atoms, 24 k-points, cell with vacuum): from 12 s to 42 s (both of those: bands at 52 k-points) on 16 vCPUs, summing to 96 s.", "HSE06 single point with band energies (12 atoms, 10 k-points, bands at 3 k-points, cell with vacuum): 26 s on 32 vCPUs (Intel Xeon).", "HSE06 single point with band energies (12 atoms, 60 k-points, bands at 1 k-point): 28 s on 16 vCPUs (Intel Xeon).", "r²SCAN+rVV10+SOC single point with band energies (12 atoms, 12 k-points, bands at 13 k-points): 39 s on 16 vCPUs (Intel Xeon).", "Together these used 5.2 vCPU-hours."]}}